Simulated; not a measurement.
{"formula": "Y8ZnSe4S3", "space_group": "R-3m", "property": "optical response and colour of a metal", "method": {"name": "r²SCAN", "program": "dft", "known_error": "In our tests on 21 metals, its reflectance near 633 nm missed the measured one by 4 percentage points in the median, but by 19 to 28 in copper, TiN and AuAl₂, and in an earlier test by 38 in VN."}, "notes": ["The spectrum is that of independent particles, without local fields or spin–orbit coupling. The free electrons' damping isn't calculated, but taken as 0.1 eV. The transitions between bands are smeared by 0.1 eV, and their lifetimes, which would smooth peaks and dips, are left out.", "A reflectance is a flat surface's at normal incidence, and the colour is that of its mirror reflection in daylight. They and ε are means over polarisations. The film is free-standing and has that mean ε, and the sunlight is AM1.5G. The sphere is far smaller than the wavelength, and a value for a range is a mean over photon energy.", "The lowest plasmon is taken as the first energy at which ε₁ rises through zero with an ε₂ under 2, or under 5 if that zero is sharp. The strongest peak of energy loss can lie far higher. Over 8 eV ε₁ often grazes zero, so the plasmon can be many eV wide, and another zero could have counted. Its energy hasn't been tested against measurement."], "structure": {"cell": {"a": 8.013, "c": 19.91}, "sites": [["Y", "6c", 0, 0, 0.2567], ["Y", "18h", 0.1677, 0.8323, 0.5887], ["Zn", "3a", 0, 0, 0], ["Se", "3b", 0, 0, 0.5], ["Se", "9d", 0.5, 0, 0.5], ["S", "9e", 0.5, 0, 0]], "relaxed_in": "r²SCAN", "starting_structure": "a calculated one from the Alexandria database"}, "values": {"unscreened_plasma_energy_of_free_electrons_eV": 3.39, "least_unscreened_plasma_energy_over_polarisations_eV": 2.86, "polarisation_of_plasmon_and_onset": "across c", "lowest_plasmon_eV": 16.92, "interband_onset_eV": null, "reflectance_percent": {"450 nm": 27, "550 nm": 42, "633 nm": 50, "650 nm": 51}, "permittivity_at_633_nm": {"ε1": -3.5, "ε2": 7.0}, "interband_ε2": {"0.5 eV": 53, "0.75 eV": 37, "1 eV": 22, "1.25 eV": 15, "1.5 eV": 10, "2 eV": 6.5, "3 eV": 3.9, "5 eV": 5.3}, "plasmonic_quality_−ε1/ε2_at_633_nm": 0.5, "colour_CIELAB": {"L*": 70, "a*": 5, "b*": 19, "C*": 20}, "sunlight_absorbed_by_an_opaque_piece_percent": 47, "daylight_through_a_10_nm_film_percent": 58, "width_of_hyperbolic_range_eV": 0.0, "absorption_of_a_small_sphere_in_water_um2_per_um3": {"400 to 700 nm": 36, "700 to 1350 nm": 10}, "mean_interband_ε2_from_800_to_2500_nm": 25}, "ground_state": {"method": "r²SCAN", "program": "dft", "energy_above_hull_meV_per_atom": 9, "magnetic_order": "none"}, "notes_on_the_results": {"notes": ["The free electrons' plasma energy is 3.39 eV (3.6 across c and 2.9 along c). The plasmon is given for light polarised across c, where the crystal conducts best. That polarisation's ε₁ first rises through zero at 2.54 eV, but with an ε₂ of 4.1 that is too damped to count as a plasmon. With such a loss a zero counts only if its width is under a fifth of its energy, and this one's width is 1.43 eV. The lowest zero that is sharp, or has little loss, is the plasmon at 16.92 eV.", "For light polarised across c, the ε₂ of the transitions between bands is already over 1 at 0.3 eV, the lowest energy that is looked at, so no onset is given. A clear window, in which it stays under 1 just above the plasmon, is looked for only where the plasmon lies under 5 eV.", "Between 0.5 and 5 eV, a small sphere of it in water absorbs with its most prominent peak at 2.28 eV, where its cross-section for each volume is 45 μm² per μm³ and ε is −1.9 + 4.6i for the polarisation that absorbs most. The sphere's plasmon needs ε₁ near −3.5 and a small ε₂.", "From 7.64 eV to 7.81 eV, ε₁ is negative for one polarisation and positive for another, and that is the widest of several such stretches. But to count as hyperbolic it has to be larger in size than ε₂ in both, and no such range is 0.05 eV wide. Within that stretch it comes nearest at 7.73 eV, where ε is 0.21 + 6.5i across c and −0.22 + 6.7i along c."]}, "run_times": {"this_property": ["r²SCAN single point with independent-particle optics (16 atoms, 6×6×6 k-mesh, 236 bands, k·p interpolation between the k-points): 3.0 min on 4 vCPUs (AMD EPYC)."]}}